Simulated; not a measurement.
{"formula": "TaNb3W2Mo6", "space_group": "Immm", "property": "optical response and colour of a metal", "method": {"name": "r²SCAN", "program": "dft", "known_error": "In our tests on 21 metals, its reflectance near 633 nm missed the measured one by 4 percentage points in the median, but by 19 to 28 in copper, TiN and AuAl₂, and in an earlier test by 38 in VN."}, "notes": ["The spectrum is that of independent particles, without local fields or spin–orbit coupling. The free electrons' damping isn't calculated, but taken as 0.1 eV. The transitions between bands are smeared by 0.1 eV, and their lifetimes, which would smooth peaks and dips, are left out.", "A reflectance is a flat surface's at normal incidence, and the colour is that of its mirror reflection in daylight. They and ε are means over polarisations. The film is free-standing and has that mean ε, and the sunlight is AM1.5G. The sphere is far smaller than the wavelength, and a value for a range is a mean over photon energy.", "The lowest plasmon is taken as the first energy at which ε₁ rises through zero with an ε₂ under 2, or under 5 if that zero is sharp. The strongest peak of energy loss can lie far higher. Over 8 eV ε₁ often grazes zero, so the plasmon can be many eV wide, and another zero could have counted. Its energy hasn't been tested against measurement."], "values": {"unscreened_plasma_energy_of_free_electrons_eV": 6.8, "least_unscreened_plasma_energy_over_polarisations_eV": 6.4, "polarisation_of_plasmon_and_onset": "none, as they are those of the mean ε", "lowest_plasmon_eV": 11.01, "interband_onset_eV": null, "reflectance_percent": {"450 nm": 61, "550 nm": 59, "633 nm": 61, "650 nm": 61}, "permittivity_at_633_nm": {"ε1": -3.0, "ε2": 28}, "interband_ε2": {"0.5 eV": 55, "0.75 eV": 42, "1 eV": 36, "1.25 eV": 36, "1.5 eV": 32, "2 eV": 27, "3 eV": 19, "5 eV": 22}, "plasmonic_quality_−ε1/ε2_at_633_nm": 0.11, "colour_CIELAB": {"L*": 82, "a*": 1, "b*": -1, "C*": 1}, "sunlight_absorbed_by_an_opaque_piece_percent": 33, "daylight_through_a_10_nm_film_percent": 15, "width_of_hyperbolic_range_eV": 0.0, "absorption_of_a_small_sphere_in_water_um2_per_um3": {"400 to 700 nm": 11, "700 to 1350 nm": 3.8}, "mean_interband_ε2_from_800_to_2500_nm": 39}, "structure": {"cell": {"a": 4.552, "b": 8.986, "c": 9.601}, "sites": [["Ta", "2a", 0, 0, 0], ["Nb", "2d", 0.5, 0, 0.5], ["Nb", "4j", 0.5, 0, 0.1693], ["W", "4i", 0, 0, 0.3333], ["Mo", "4h", 0, 0.2472, 0.5], ["Mo", "8l", 0, 0.2493, 0.1676]], "relaxed_in": "r²SCAN", "starting_structure": "a calculated one from the Alexandria database"}, "ground_state": {"method": "r²SCAN", "program": "dft", "energy_above_hull_meV_per_atom": 51, "magnetic_order": "none"}, "notes_on_the_results": {"notes": ["The free electrons' plasma energy is 6.80 eV (7.1 along a, 6.4 along b and 6.9 along c). The mean ε₁ first rises through zero at 3.40 eV, but with an ε₂ of 16 that is too damped to count as a plasmon. The lowest zero that is sharp, or has little loss, is the plasmon at 11.01 eV.", "Up to 8 eV, the mean ε₂ of the transitions between bands has a local peak of 22 at 4.8 eV. It is already over 1 at 0.3 eV, the lowest energy that is looked at, so no onset is given. A clear window, in which it stays under 1 just above the plasmon, is looked for only where the plasmon lies under 5 eV.", "At 633 nm, depending on the polarisation, it reflects 58% along a, 61% along b and 63% along c, a contrast of 5 points.", "The absorption of a small sphere of it in water has no strong, clear peak between 0.5 and 5 eV, but rises to 24 μm² per μm³ by 5 eV. The sphere's plasmon needs ε₁ near −3.5 and a small ε₂.", "From 2.08 eV to 2.53 eV, ε₁ is negative for one polarisation and positive for another, and that is the widest of several such stretches. But to count as hyperbolic it has to be larger in size than ε₂ in both, and no such range is 0.05 eV wide. Within that stretch it comes nearest at 2.40 eV, where ε is 1.2 + 26i along a, −2.6 + 28i along b and −1.9 + 26i along c."]}, "run_times": {"this_property": ["r²SCAN single point with independent-particle optics (12 atoms, 320 k-points, 80-point k-mesh for the optics, 203 bands, k·p interpolation between the k-points): 3.1 min on 4 vCPUs (AMD EPYC)."]}}